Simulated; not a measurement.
{"formula": "InAl2Sb3", "space_group": "Cc", "property": "Seebeck coefficient against doping and temperature", "of": {"carriers": "electrons"}, "method": {"name": "Boltzmann equation at a constant relaxation time, on r²SCAN's bands with spin–orbit coupling and without rVV10", "program": "The DFT code and BoltzTraP2 26.3.1"}, "notes": ["BoltzTraP2 interpolated the bands from 629 k-points that symmetry leaves distinct, and misses further points near the edges by about 2 meV.", "Each mass is that of one parabolic band with as many electrons and the same conductivity or Seebeck coefficient.", "The values without an axis are for grains of all orientations side by side. In so low a symmetry the axes are the conductivity's principal ones, which are found anew at each doping and temperature.", "While one sign of carrier conducts, the coefficient depends on how the relaxation time changes with energy, and not on its length. The second set of values has scattering in proportion to the density of states, which in doped crystals missed measurements by more, nearly always falling short, and sometimes had the wrong sign.", "The highest power factor is sought among the dopings of 10¹⁷ to 10²¹ per cm³ that give the coefficient the carriers' own sign, and leave the Fermi level within 0.5 eV of the gap.", "Doping only moves the Fermi level in the static crystal's bands, which is crude at 10²¹ per cm³. Phonon drag and polarons are left out, and whether the crystal can be so doped or so heated isn't calculated.", "The remaining notes are on the crystal's structure and ground state.", "The gap in r²SCAN+rVV10 is typically 20 to 30% too narrow, by our tests.", "With spin–orbit coupling a gap in r²SCAN+rVV10 is usually too narrow, so it needn't be nearer the real one than the gap without."], "caution": "Some of these results are doubtful; see the notes after them.", "structure": {"cell": {"a": 7.675, "b": 13.308, "c": 7.675, "beta": 109.31}, "sites": [["In", "4a", 0, 0.0856, 0], ["Al", "4a", 0.0003, 0.253, 0.5006], ["Al", "4a", 0.0006, 0.4171, 1.0001], ["Sb", "4a", 0.1111, 0.4177, 0.3686], ["Sb", "4a", 0.1311, 0.2583, 0.8701], ["Sb", "4a", 0.1344, 0.0909, 0.3869]], "relaxed_in": "r²SCAN+rVV10", "starting_structure": "a calculated one from the Alexandria database"}, "values": {"net_doping_per_cm3": [1e+18, 1e+19, 1e+20, 1e+21], "seebeck_coefficient_microvolt_per_K": {"300 K": [-491, -299, -138, -48], "600 K": [-612, -416, -230, -90], "900 K": [-673, -481, -288, -123]}, "seebeck_coefficient_with_scattering_by_density_of_states_microvolt_per_K": {"300 K": [-387, -202, -64, -27], "600 K": [-514, -319, -144, -48], "900 K": [-575, -392, -205, -70]}, "seebeck_coefficient_by_axis_microvolt_per_K": {"best conducting": {"300 K": [-492, -300, -141, -46], "600 K": [-616, -419, -234, -89], "900 K": [-676, -483, -291, -123]}, "second": {"300 K": [-492, -301, -139, -46], "600 K": [-610, -414, -228, -88], "900 K": [-670, -478, -286, -121]}, "third": {"300 K": [-489, -294, -134, -51], "600 K": [-610, -413, -229, -94], "900 K": [-671, -481, -289, -124]}}, "conductivity_over_relaxation_time_1e18_per_ohm_m_s": {"300 K": [0.13, 1.3, 12, 79], "600 K": [0.11, 1.0, 9.8, 76], "900 K": [0.09, 0.89, 8.7, 72]}, "conductivity_over_relaxation_time_by_axis_1e18_per_ohm_m_s": {"best conducting": {"300 K": [0.16, 1.5, 14, 99], "600 K": [0.13, 1.2, 12, 95], "900 K": [0.11, 1.1, 11, 89]}, "second": {"300 K": [0.13, 1.3, 12, 76], "600 K": [0.11, 1.0, 9.9, 74], "900 K": [0.09, 0.89, 8.6, 70]}, "third": {"300 K": [0.11, 1.1, 9.2, 62], "600 K": [0.084, 0.84, 7.8, 61], "900 K": [0.072, 0.71, 6.9, 58]}}, "undoped_seebeck_coefficient_microvolt_per_K": {"600 K": -295, "900 K": -202}, "undoped_seebeck_coefficient_with_scattering_by_density_of_states_microvolt_per_K": {"600 K": 204, "900 K": 200}, "undoped_seebeck_coefficient_by_axis_microvolt_per_K": {"best conducting": {"600 K": -391, "900 K": -278}, "second": {"600 K": -310, "900 K": -210}, "third": {"600 K": -156, "900 K": -97}}, "undoped_conductivity_over_relaxation_time_1e18_per_ohm_m_s": {"600 K": 0.00013, "900 K": 0.011}, "undoped_conductivity_over_relaxation_time_by_axis_1e18_per_ohm_m_s": {"best conducting": {"600 K": 0.00015, "900 K": 0.012}, "second": {"600 K": 0.00013, "900 K": 0.01}, "third": {"600 K": 0.00012, "900 K": 0.0094}}, "undoped_carriers_of_each_sign_per_cm3": {"600 K": 780000000000000.0, "900 K": 6.9e+16}, "fermi_level_above_the_conduction_band_bottom_eV": {"300 K": [-0.07, -0.01, 0.08, 0.25], "600 K": [-0.22, -0.1, 0.03, 0.24], "900 K": [-0.4, -0.22, -0.03, 0.22]}, "conductivity_mass_in_electron_masses": {"300 K": [0.21, 0.21, 0.24, 0.36], "600 K": [0.27, 0.27, 0.29, 0.37], "900 K": [0.31, 0.32, 0.33, 0.39]}, "seebeck_mass_in_electron_masses": {"300 K": [0.98, 1.0, 1.2, 1.6], "600 K": [1.3, 1.3, 1.3, 1.6], "900 K": [1.4, 1.4, 1.4, 1.5]}, "highest_power_factor_over_relaxation_time_1e10_W_per_m_K2_s": {"300 K": 23, "600 K": 67, "900 K": 110}, "doping_at_that_power_factor_per_cm3": {"300 K": 2e+20, "600 K": 5e+20, "900 K": 7e+20}, "seebeck_coefficient_at_that_power_factor_microvolt_per_K": {"300 K": -102, "600 K": -130, "900 K": -147}, "gap_of_these_bands_eV": 1.14}, "ground_state": {"method": "r²SCAN+rVV10", "program": "dft", "energy_above_hull_meV_per_atom": 1, "magnetic_order": "none"}, "notes_on_the_results": {"notes": ["The bands have a gap of 1.14 eV, against a gap of 1.35 eV without spin–orbit coupling.", "Within 0.3 eV of their bottom, the conduction bands have minima at Γ (one valley), at the zone-boundary point k = (0.5, 0.5, −0.5) (2 valleys, 0.01 eV higher), at the zone-boundary point k = (0, 1, 0) (one valley, 0.02 eV higher), at a point near k = (0.2, 1, −0.2) (2 valleys, 0.05 eV higher) and further off at other points. Here k is in the reciprocal axes of the conventional cell. Valleys with a barrier of under 15 meV between them count as one.", "The undoped values hang on the gap, and the coefficient above all on the assumption that electrons and holes have the same relaxation time. At 600 and 900 K the two sets disagree even in its sign, so the bands alone don't settle it. At 600 and 900 K they hold only for a perfect crystal, since a real one's defects can outnumber so few carriers. At 600 K the coefficient can be tens of μV/K off, since the sums count no state over 18 kT from the Fermi level. At 300 K the gap is too wide for the sums to give them."], "on_the_method": {"known_error": "In our only tests with gaps over 1 eV in r²SCAN, on three oxides and TiCoSb, whose gaps reach 2.2 eV, it fell short of all 14 measured coefficients, typically by a third."}}, "run_times": {"this_property": ["r²SCAN single point, 2 runs (12 atoms): 11 s (3×3×3 k-mesh) and 29 s (5×5×5 k-mesh) on 4 vCPUs (AMD EPYC).", "r²SCAN single point with band energies (12 atoms, 3×3×3 k-mesh, bands at 72 k-points): 20 s on 16 vCPUs (AMD EPYC).", "r²SCAN single point with band energies, 2 runs (12 atoms, 3×3×3 k-mesh): 13 s (bands at 8 k-points) and 20 s (bands at 27 k-points) on 4 vCPUs (AMD EPYC).", "r²SCAN+SOC single point with band energies, 4 runs (12 atoms, 3×3×3 k-mesh): from 38 s (bands at 39 k-points) to 2.9 min (bands at 259 k-points) on 16 vCPUs (AMD EPYC), summing to 7.7 min.", "BoltzTraP2, band interpolation and Boltzmann transport (12 atoms, 22 bands, 629 irreducible k-points): 40 s on 4 vCPUs (AMD EPYC).", "BoltzTraP2, band interpolation and search for valleys (12 atoms, 22 bands, 629 irreducible k-points): 28 s on 4 vCPUs (AMD EPYC).", "Together these used 2.3 vCPU-hours."]}}